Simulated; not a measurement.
{"formula": "Y3Pd8In", "space_group": "R3m", "property": "electric field gradients and quadrupole couplings", "method": {"name": "r²SCAN", "program": "our DFT code", "known_error": "In our tests on 74 crystals, 83 quadrupole couplings of various elements lay typically 10% from the measured ones, and within 25% four times in five, though small ones can be far off."}, "notes": ["The gradients are for atoms at rest. Vzz is the tensor's principal value of largest size. A coupling is the size of eQVzz/h, for the isotope's tabulated quadrupole moment Q (Stone, IAEA, INDC(NDS)-0833, 2021). A site's number counts its element's sites in the structure's order.", "Spin–orbit coupling is left out, which can move the gradients at and beside In. In our tests it moved some heavy elements' by next to nothing, and Bi's in Bi₂Se₃ by over half."], "caution": "Some of these results are doubtful; see the notes after them.", "values": {"sites": {"Y1": {"Vzz_1e21_V_per_m2": 0.44, "asymmetry": 0.0}, "Y2": {"Vzz_1e21_V_per_m2": -0.08, "asymmetry": 0.0}, "Y3": {"Vzz_1e21_V_per_m2": 2.55, "asymmetry": 0.0}, "Pd1": {"Vzz_1e21_V_per_m2": -9.55, "asymmetry": 0.0, "isotope": "105Pd", "quadrupole_coupling_size_MHz": 152, "highest_NQR_line_MHz": 45.7}, "Pd2": {"Vzz_1e21_V_per_m2": -10.9, "asymmetry": 0.0, "isotope": "105Pd", "quadrupole_coupling_size_MHz": 174, "highest_NQR_line_MHz": 52.1}, "Pd3": {"Vzz_1e21_V_per_m2": -10.9, "asymmetry": 0.29, "isotope": "105Pd", "quadrupole_coupling_size_MHz": 174, "highest_NQR_line_MHz": 51.4}, "Pd4": {"Vzz_1e21_V_per_m2": -11.4, "asymmetry": 0.13, "isotope": "105Pd", "quadrupole_coupling_size_MHz": 182, "highest_NQR_line_MHz": 54.5}, "In": {"Vzz_1e21_V_per_m2": -0.92, "asymmetry": 0.0, "Vzz_axis": "along c (towards a neighbouring Y)", "isotope": "115In", "quadrupole_coupling_size_MHz": 17.1, "highest_NQR_line_MHz": 2.85}}}, "structure": {"cell": {"a": 5.381, "c": 26.433}, "sites": [["Y", "3a", 0, 0, 0], ["Y", "3a", 0, 0, 0.1295], ["Y", "3a", 0, 0, 0.5163], ["Pd", "3a", 0, 0, 0.3182], ["Pd", "3a", 0, 0, 0.8182], ["Pd", "9b", 0.166, 0.834, 0.4026], ["Pd", "9b", 0.1678, 0.8322, 0.9012], ["In", "3a", 0, 0, 0.6394]], "relaxed_in": "r²SCAN", "starting_structure": "a guess, made by putting other elements into a known structure and scaling its cell"}, "ground_state": {"method": "r²SCAN", "program": "our DFT code", "energy_above_hull_meV_per_atom": 122, "magnetic_order": "none"}, "notes_on_the_results": {"notes": ["By Löwdin's projections, In's p orbital along the axis of Vzz holds 0.71 electrons, and the two across it 0.72 each on average. These counts move charge from anions to cations, so they compare only between sites with like neighbours, and to about 0.03 electron. In our tests an imbalance of under 0.2 electron followed the gradient poorly.", "The gradient at Pd1, Pd2, Pd3 and Pd4 is what is left of large parts that cancel. In our repeats of gradients over 0.3 × 10²¹ V/m² that passed our other checks, our DFT code's and VASP's sizes differed by over a quarter at 3 of 36 sites of Pd and 12 of 55 of Pt.", "At Y1, Y2, Y3, Pd1, Pd2, Pd3 and Pd4, a coarser mesh of k-points may change the gradient by up to a quarter, or by 0.04 × 10²¹ V/m² where it is small."]}, "run_times": {"this_property": ["Our DFT code, r²SCAN single point with electric field gradients (12 atoms, 864 k-points): 19 s on 16 vCPUs (AMD EPYC).", "Our DFT code, r²SCAN single point with electric field gradients (12 atoms, 500 k-points): 43 s on 4 vCPUs (AMD EPYC).", "Our DFT code, r²SCAN single point (12 atoms, 500 k-points): 90 s on 4 vCPUs (Intel Xeon).", "Together these used 14 vCPU-minutes."]}}